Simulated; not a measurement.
{"formula": "Pd2MnSn", "space_group": "Fm-3m", "property": "relaxed structure and ground state", "method": {"name": "PBE+D3", "program": "dft", "in_general": "The crystal is relaxed with density functional theory in a plane-wave PAW code, using PBE+D3, with spin. That is PBE, a GGA functional, with the D3(BJ) correction for dispersion forces. DFT starts from a learned potential's guess (PET-MAD or PET-OMat) where that lies near the starting structure, and from the starting structure too where the guess goes far. A few collinear magnetic orders are tried wherever a moment survives, and the relaxation keeps the starting symmetry unless such an order lowers it. All this is at 0 K, for perfectly ordered crystals, without zero-point energy, spin–orbit coupling or a Hubbard U."}, "values": {"volume_Å3_per_atom": 15.95, "density_g_per_cm3": 10.06, "formation_energy_eV_per_atom": -0.402, "band_gap_eV": 0.0, "magnetic_order": "ferromagnetic", "net_spin_moment_μB_per_formula_unit": 4.13, "largest_atomic_spin_moment_μB": 3.89}, "structure": {"cell": {"a": 6.343}, "sites": [["Pd", "8c", 0.25, 0.25, 0.25], ["Mn", "4a", 0, 0, 0], ["Sn", "4b", 0.5, 0.5, 0.5]], "relaxed_in": "PBE+D3", "starting_structure": "a measured one from the Crystallography Open Database", "before_relaxation": {"space_group": "Fm-3m", "cell": {"a": 6.383}, "sites": [["Pd", "8c", 0.25, 0.25, 0.25], ["Mn", "4a", 0, 0, 0], ["Sn", "4b", 0.5, 0.5, 0.5]]}}, "measured": ["Measured at an unlisted temperature: a = 6.383 Å (Physica Status Solidi, Sectio A: Applied Research 3, 959, 1970; COD 1538726). The relaxed volume is 1.9% smaller."], "notes_on_the_results": {"notes": ["Relaxed Pd₂MnSn: space group Fm-3m, 4 atoms in the primitive cell, 15.95 Å³ per atom, 10.06 g/cm³", "Neighbours: Pd has 4 Mn at 2.75 Å, 4 Sn at 2.75 Å and 6 Pd at 3.17 Å. Mn has 8 Pd at 2.75 Å and 6 Sn at 3.17 Å. Sn has 8 Pd at 2.75 Å and 6 Mn at 3.17 Å.", "Formation energy: −0.402 eV per atom, from fcc Pd (space group Fm-3m), antiferromagnetic γ-Mn (space group I4/mmm, not its usual form) and white Sn (space group I4_1/amd; PBE+D3 puts this form 49 meV per atom lower than grey Sn).", "Magnetism: ferromagnetic, with a net moment of 4.13 μB per formula unit (μ₀M = 0.754 T). The moments within atomic spheres, whose radii are about 0.4 of each atom's shortest bond and so grow with it, are Pd 0.09, Mn 3.89, Sn −0.03 μB.", "This is the lowest state found from five collinear starts. On the structure relaxed from parallel spins, rougher runs with fewer k-points give the states these energies in meV per Mn, by the share of Mn–Mn pairs that are opposed: parallel, 0; 2/3 at 4.49 Å and 1/3 at 6.34 Å, +33; 1/4 at 4.49 Å and half at 6.34 Å, +39; half at 4.49 Å and all at 6.34 Å, +44. With each relaxed and with the full k-points, the best other state of short period lies 46 meV per Mn higher. An order that turns over less often, as with two layers up and two down, or unevenly, as with one spin in four, lies closer to parallel spins, at +33 meV per Mn in the rougher runs, but isn't counted as the best other state. The list leaves out further states, from +74 up.", "Band gap (PBE+D3): none, so it is a metal. The density of states at the Fermi level, averaged over about 0.1 eV, is 0.44 per eV per atom. Its spin polarisation is 14%, in favour of the minority spin."]}, "run_times": {"this_calculation": ["PBE+D3 single point, 7 runs (spin-polarised): from 3 s (4 atoms, 5×5×5 k-mesh) to 16 s (16 atoms, 128 k-points, light settings) on 4 vCPUs (AMD EPYC), summing to 66 s.", "PBE+D3 relaxation, 2 runs (4 atoms, spin-polarised): 7 s (8×8×8 k-mesh, 5 steps) and 17 s (15×15×15 k-mesh, 4 steps) on 4 vCPUs (AMD EPYC).", "PBE+D3 relaxation (8 atoms, 338 k-points, spin-polarised, 4 steps): 9 s on 16 vCPUs (AMD EPYC).", "PBE+D3 single point with band energies (4 atoms, 15×15×15 k-mesh, bands at 132 k-points, spin-polarised): 10 s on 4 vCPUs (AMD EPYC).", "s-dftd3, D3 dispersion energies at several volumes (4 atoms): 1 s on 4 vCPUs (AMD EPYC).", "Together these used 9.1 vCPU-minutes."]}}